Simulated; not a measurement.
{"formula": "TiNb14Pt", "space_group": "Cmmm", "property": "plasma frequency and Fermi velocity", "method": {"name": "r²SCAN", "program": "The DFT code and BoltzTraP2 26.3.1", "known_error": "In our tests on 28 metals, its plasma frequencies missed the measured ones by 13% in the median and were mostly too high, most of all in the magnets Fe and FeSn, at 1.7 and 2.6 times the measured."}, "notes": ["BoltzTraP2 interpolated the bands from 13515 irreducible k-points. The sums over the Fermi surface are at 300 K, without spin–orbit coupling. The plasma frequency is Drude's, unscreened. All electrons are taken to have one mean free path λ, which isn't calculated. Correlations that make electrons heavier are left out.", "These are the figures of the magnetic order that is given, and can change much with that order.", "The remaining notes are on the crystal's structure and ground state.", "r²SCAN can give a metal moments that are too large, or that the real one lacks, and can choose the wrong order."], "caution": "The crystal's structure or ground state is in some doubt; see the notes after the results.", "structure": {"cell": {"a": 6.588, "b": 9.397, "c": 9.143}, "sites": [["Ti", "2a", 0, 0, 0], ["Nb", "2c", 0.5, 0, 0.5], ["Nb", "2d", 0, 0, 0.5], ["Nb", "4e", 0.25, 0.25, 0], ["Nb", "4f", 0.25, 0.25, 0.5], ["Nb", "8n", 0, 0.2484, 0.2442], ["Nb", "8o", 0.2476, 0, 0.2497], ["Pt", "2b", 0.5, 0, 0]], "relaxed_in": "r²SCAN", "starting_structure": "a calculated one from the Alexandria database"}, "values": {"plasma_frequency_eV": 5.05, "rms_fermi_velocity_1e5_m_per_s": 3.92, "resistivity_times_mean_free_path_1e-16_ohm_m2": 8.35, "lowest_plasma_frequency_eV": 4.17, "highest_plasma_frequency_eV": 6.16, "resistivity_times_mean_free_path_along_best_axis_1e-16_ohm_m2": 5.7, "resistivity_times_mean_free_path_along_worst_axis_1e-16_ohm_m2": 12.1, "spin_polarisation_of_current_percent": 10}, "ground_state": {"method": "r²SCAN", "program": "dft", "energy_above_hull_meV_per_atom": 39, "magnetic_order": "ferromagnetic", "kind_of_order_is_decided_in_this_method": false}, "notes_on_the_results": {"notes": ["The plasma frequency is 6.16 eV along a, 4.60 along b and 4.17 along c, with a root mean square of 5.05.", "The resistivity times λ is 5.70 × 10⁻¹⁶ Ω m² along a, 9.87 along b and 12.1 along c, with a harmonic mean of 8.35.", "The mean plasma frequency is 3.74 eV for the majority spin and 3.39 eV for the minority spin, which add in squares. In these sums the two spins have 0.52 and 0.60 states per eV and atom, with root-mean-square velocities of 4.25 and 3.61 × 10⁵ m/s. With one relaxation time, the current's spin polarisation is 10%, in favour of the majority spin.", "The remaining notes are on the crystal's structure and ground state.", "The magnetic order is undecided, since the lowest states are too close to rank with confidence."]}, "run_times": {"this_property": ["r²SCAN single point with band energies, 65 runs (16 atoms, 800 k-points, spin-polarised): from 49 s (bands at 140 k-points) to 4.6 min (bands at 320 k-points) on 16 vCPUs, summing to 2.8 h.", "BoltzTraP2, band interpolation and Boltzmann transport, 5 runs (16 atoms, 32 bands): from 7 s (55 irreducible k-points) to 41 s (2,316 irreducible k-points) on 4 vCPUs (Intel Xeon), summing to 75 s.", "BoltzTraP2, band interpolation and Boltzmann transport, 2 runs (16 atoms, 32 bands): 3.1 min (6,636 irreducible k-points) and 11 min (13,515 irreducible k-points) on 32 vCPUs (Intel Xeon).", "Together these used 52 vCPU-hours."]}}